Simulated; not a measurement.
{"formula": "CaAu2GeSe4", "space_group": "I222", "property": "Seebeck coefficient against doping and temperature", "of": {"carriers": "holes"}, "method": {"name": "Boltzmann equation at a constant relaxation time, on r²SCAN's bands with spin–orbit coupling and without rVV10", "program": "The DFT code and BoltzTraP2 26.3.1", "known_error": "In our only tests with gaps over 1 eV in r²SCAN, on three oxides and TiCoSb, whose gaps reach 2.2 eV, it fell short of all 14 measured coefficients, typically by a third."}, "notes": ["BoltzTraP2 interpolated the bands from 158 k-points that symmetry leaves distinct, and misses further points near the edges by about 1 meV.", "Each mass is that of one parabolic band with as many holes and the same conductivity or Seebeck coefficient.", "The values without an axis are for grains of all orientations side by side.", "While one sign of carrier conducts, the coefficient depends on how the relaxation time changes with energy, and not on its length. The second set of values has scattering in proportion to the density of states, which in doped crystals missed measurements by more, nearly always falling short, and sometimes had the wrong sign.", "The highest power factor is sought among the dopings of 10¹⁷ to 10²¹ per cm³ that give the coefficient the carriers' own sign, and leave the Fermi level within 0.5 eV of the gap.", "Doping only moves the Fermi level in the static crystal's bands, which is crude at 10²¹ per cm³. Phonon drag and polarons are left out, and whether the crystal can be so doped or so heated isn't calculated.", "The remaining notes are on the crystal's structure and ground state.", "The gap in r²SCAN+rVV10 is typically 20 to 30% too narrow, by our tests."], "caution": "Some of these results are doubtful; see the notes after them.", "values": {"net_doping_per_cm3": [1e+18, 1e+19, 1e+20, 1e+21], "seebeck_coefficient_microvolt_per_K": {"300 K": [456, 261, 94, 20], "600 K": [541, 344, 158, 42], "900 K": [581, 394, 203, 62]}, "seebeck_coefficient_with_scattering_by_density_of_states_microvolt_per_K": {"300 K": [409, 218, 65, -21], "600 K": [494, 298, 116, -20], "900 K": [531, 342, 152, -9]}, "seebeck_coefficient_by_axis_microvolt_per_K": {"a": {"300 K": [474, 280, 111, 22], "600 K": [566, 369, 181, 46], "900 K": [590, 419, 226, 70]}, "b": {"300 K": [452, 257, 90, 26], "600 K": [535, 338, 154, 50], "900 K": [578, 390, 201, 70]}, "c": {"300 K": [456, 261, 94, 12], "600 K": [540, 343, 156, 28], "900 K": [580, 389, 197, 48]}}, "conductivity_over_relaxation_time_1e18_per_ohm_m_s": {"300 K": [0.045, 0.45, 4.3, 28], "600 K": [0.042, 0.42, 4.1, 26], "900 K": [0.04, 0.39, 3.7, 24]}, "conductivity_over_relaxation_time_by_axis_1e18_per_ohm_m_s": {"a": {"300 K": [0.013, 0.14, 1.6, 15], "600 K": [0.015, 0.15, 1.6, 14], "900 K": [0.016, 0.16, 1.6, 13]}, "b": {"300 K": [0.068, 0.67, 6.2, 38], "600 K": [0.062, 0.62, 5.8, 37], "900 K": [0.056, 0.55, 5.2, 35]}, "c": {"300 K": [0.053, 0.53, 5.1, 29], "600 K": [0.05, 0.5, 4.8, 27], "900 K": [0.046, 0.46, 4.3, 25]}}, "undoped_seebeck_coefficient_microvolt_per_K": {"600 K": -159, "900 K": -94}, "undoped_seebeck_coefficient_with_scattering_by_density_of_states_microvolt_per_K": {"600 K": -162, "900 K": -61}, "undoped_seebeck_coefficient_by_axis_microvolt_per_K": {"a": {"600 K": -655, "900 K": -436}, "b": {"600 K": -82, "900 K": -40}, "c": {"600 K": 118, "900 K": 108}}, "undoped_conductivity_over_relaxation_time_1e18_per_ohm_m_s": {"600 K": 9.7e-05, "900 K": 0.0062}, "undoped_conductivity_over_relaxation_time_by_axis_1e18_per_ohm_m_s": {"a": {"600 K": 7e-05, "900 K": 0.0047}, "b": {"600 K": 0.00013, "900 K": 0.0083}, "c": {"600 K": 8.9e-05, "900 K": 0.0057}}, "undoped_carriers_of_each_sign_per_cm3": {"600 K": 980000000000000.0, "900 K": 7.1e+16}, "fermi_level_below_the_valence_band_top_eV": {"300 K": [-0.07, -0.01, 0.1, 0.42], "600 K": [-0.2, -0.08, 0.07, 0.4], "900 K": [-0.35, -0.17, 0.04, 0.38]}, "conductivity_mass_in_electron_masses": {"300 K": [0.63, 0.63, 0.66, 1.0], "600 K": [0.66, 0.67, 0.69, 1.1], "900 K": [0.72, 0.72, 0.75, 1.2]}, "seebeck_mass_in_electron_masses": {"300 K": [0.75, 0.74, 0.72, 0.67], "600 K": [0.72, 0.72, 0.71, 0.7], "900 K": [0.71, 0.71, 0.71, 0.7]}, "highest_power_factor_over_relaxation_time_1e10_W_per_m_K2_s": {"300 K": 4.2, "600 K": 10, "900 K": 16}, "doping_at_that_power_factor_per_cm3": {"300 K": 5e+19, "600 K": 1e+20, "900 K": 2e+20}, "seebeck_coefficient_at_that_power_factor_microvolt_per_K": {"300 K": 140, "600 K": 150, "900 K": 157}, "gap_of_these_bands_eV": 1.11}, "structure": {"cell": {"a": 6.584, "b": 7.136, "c": 8.773}, "sites": [["Ca", "2a", 0, 0, 0], ["Au", "4h", 0.5, 0.2866, 0], ["Ge", "2d", 0, 0.5, 0], ["Se", "8k", 0.2004, 0.3049, 0.1622]], "relaxed_in": "r²SCAN+rVV10", "starting_structure": "a calculated one from the Alexandria database"}, "ground_state": {"method": "r²SCAN+rVV10", "program": "dft", "energy_above_hull_meV_per_atom": 68, "magnetic_order": "none"}, "notes_on_the_results": {"notes": ["The undoped crystal's own electrons and holes change the coefficient by 10 μV/K or more up to 10¹⁸ per cm³ at 900 K, and the second set's often at heavier doping and lower temperature too. Those values hang on the gap, and on giving electrons and holes the same relaxation time. r²SCAN usually makes a gap too narrow. HSE06 gives these bands a gap of 1.52 eV.", "The bands have a gap of 1.11 eV, against a gap of 1.16 eV without spin–orbit coupling.", "Within 0.3 eV of their top, the valence bands have maxima at the zone-boundary point k = (0, 0, 1) (one valley). Here k is in the reciprocal axes of the conventional cell. Valleys with a barrier of under 15 meV between them count as one.", "The undoped values hang on the gap, and the coefficient above all on the assumption that electrons and holes have the same relaxation time. At 600 and 900 K they hold only for a perfect crystal, since a real one's defects can outnumber so few carriers. At 600 K the coefficient can be tens of μV/K off, since the sums count no state over 18 kT from the Fermi level. At 300 K the gap is too wide for the sums to give them."]}, "run_times": {"this_property": ["r²SCAN single point, 2 runs (8 atoms): 7 s (48 k-points) and 15 s (192 k-points) on 4 vCPUs (AMD EPYC).", "r²SCAN single point with band energies, 2 runs (8 atoms, 48 k-points): 10 s (bands at 8 k-points) and 21 s (bands at 70 k-points) on 4 vCPUs (AMD EPYC).", "r²SCAN+SOC single point with band energies, 3 runs (8 atoms, 48 k-points): from 29 s (bands at 75 k-points) to 38 s (bands at 73 k-points) on 16 vCPUs (Intel Xeon), summing to 1.8 min.", "BoltzTraP2, band interpolation and Boltzmann transport (8 atoms, 10 bands, 158 irreducible k-points): 5 s on 4 vCPUs (AMD EPYC).", "BoltzTraP2, band interpolation and search for valleys (8 atoms, 10 bands, 158 irreducible k-points): 3 s on 4 vCPUs (AMD EPYC).", "Together these used 32 vCPU-minutes."]}}